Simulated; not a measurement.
{"formula": "PuHSe", "space_group": "P-6m2", "property": "plasma frequency and Fermi velocity", "method": {"name": "r²SCAN", "program": "The DFT code and BoltzTraP2 26.3.1", "known_error": "In our tests on 28 metals, its plasma frequencies missed the measured ones by 13% in the median and were mostly too high, most of all in the magnets Fe and FeSn, at 1.7 and 2.6 times the measured."}, "notes": ["BoltzTraP2 interpolated the bands from 1584 irreducible k-points. The sums over the Fermi surface are at 300 K, without spin–orbit coupling, averaged over magnetic domains. The plasma frequency is Drude's, unscreened. All electrons are taken to have one mean free path λ, which isn't calculated. Correlations that make electrons heavier are left out.", "In reality an actinide's 5f bands are much changed by spin–orbit coupling and by correlation, which are left out, so these figures are only a rough guide wherever those bands reach the Fermi level.", "These are the figures of the magnetic order that is given, and can change much with that order.", "The remaining notes are on the crystal's structure and ground state.", "A partly filled 5f shell has several states in r²SCAN, and a calculation can end in one that is up to 0.1 eV per atom above the lowest, with another gap and another ranking of the magnetic orders. In our tests, r²SCAN's volumes for metals with moments on plutonium ran from 6% too small to 10% too large.", "The ground state's moments on plutonium are the spins alone, without the orbital moments that spin–orbit coupling brings. The real moments on plutonium, and their order, may be quite different, and in many such metals they vanish.", "DFT can miss strong correlation in the 5f bands of plutonium, so the real states at the Fermi level may be quite different.", "r²SCAN can give a metal moments that are too large, or that the real one lacks, and can choose the wrong order."], "caution": "Some of these results are doubtful; see the notes after them.", "structure": {"cell": {"a": 3.927, "c": 3.997}, "sites": [["Pu", "1a", 0, 0, 0], ["H", "1c", "1/3", "2/3", 0], ["Se", "1f", "2/3", "1/3", 0.5]], "relaxed_in": "r²SCAN", "starting_structure": "a calculated one from the Alexandria database"}, "values": {"plasma_frequency_eV": 0.59, "rms_fermi_velocity_1e5_m_per_s": 1.51, "resistivity_times_mean_free_path_1e-16_ohm_m2": 286, "lowest_plasma_frequency_eV": 0.37, "highest_plasma_frequency_eV": 0.88, "resistivity_times_mean_free_path_along_best_axis_1e-16_ohm_m2": 152, "resistivity_times_mean_free_path_along_worst_axis_1e-16_ohm_m2": 512, "spin_polarisation_of_current_percent": 100}, "ground_state": {"method": "r²SCAN", "program": "dft", "energy_above_hull_meV_per_atom": 0, "magnetic_order": "ferromagnetic", "kind_of_order_is_decided_in_this_method": false}, "notes_on_the_results": {"notes": ["The plasma frequency is 0.37 eV in the ab plane and 0.88 along c, with a root mean square of 0.59.", "The resistivity times λ is 512 × 10⁻¹⁶ Ω m² in the ab plane and 152 along c, with a harmonic mean of 286.", "The mean plasma frequency is 0.59 eV for the majority spin and 0.00 eV for the minority spin, which add in squares. In these sums the two spins have 0.10 and 0.00 states per eV and atom. With one relaxation time, the current's spin polarisation is 100%, in favour of the majority spin.", "In this method it has few carriers, whose number rests on a slight overlap of the bands, so these figures are only rough.", "The remaining notes are on the crystal's structure and ground state.", "The magnetic order is undecided, since an order that lay near or below parallel spins in rougher runs has no final run on this structure.", "The gap depends on the magnetic order: on the k-points of the final runs in r²SCAN, an order with opposed spins at +9.5 meV per Pu has a gap of about 0.4 eV, where the given order has none.", "A distortion to a lower symmetry shifts atoms by up to 0.01 Å, which is averaged out in the structure that is given.", "The ground state's bands, in r²SCAN, touch or overlap only slightly, and that functional can close a real gap.", "Spin–orbit coupling takes the ground state's density of states at the Fermi level from 0.13 to 0.05 per eV per atom."]}, "run_times": {"this_property": ["r²SCAN single point with band energies, 6 runs (3 atoms, 4,000 k-points, spin-polarised): from 61 s (bands at 240 k-points) to 2.5 min (bands at 320 k-points) on 16 vCPUs (Intel Xeon), summing to 10 min.", "BoltzTraP2, band interpolation and Boltzmann transport, 3 runs (3 atoms, 5 bands): from 5 s (240 irreducible k-points) to 14 s (1,584 irreducible k-points) on 4 vCPUs (Intel Xeon), summing to 24 s.", "Together these used 2.8 vCPU-hours."]}}